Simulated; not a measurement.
{"formula": "GeS2", "space_group": "P4_2/nmc", "property": "band gap's change with temperature", "method": {"name": "the non-adiabatic theory of Allen, Heine and Cardona, with r²SCAN's electrons and harmonic phonons from displaced atoms in a supercell", "program": "VASP 6.6.1, with our DFT code for the Born charges and the electronic permittivity; UPET 0.3.1 for the learned potentials; phonopy 4.13.0 to test the phonons; and our own scripts for the force constants, the longest polar waves and Fröhlich's estimate", "known_error": "In our tests on tetrahedral group IV, III–V and II–VI semiconductors, 12 slopes near 300 K were typically 12% off measurement, mostly too gentle, and 15 zero-point shifts 40% off (most against the values in Miglio et al., arXiv:2011.12765), mostly too large in size, but other crystals may err far more: in LiH the method missed nearly all of the gap's measured fall from 0 to 300 K."}, "notes": ["Any expansion would have been doubtful here, as the learned potential that gives it has no dispersion, which layers, chains and molecules need.", "The phonons were calculated in one supercell, of 48 atoms and with one wave vector for its electrons, and interpolated to a mesh of 24×24×8, with a correction for longer polar waves.", "A broadening of the levels by 20 meV leaves the polar phonons' part of the slope unsure by about 20%, and usually too steep.", "Each shift, and each change of the cell, is from the static crystal, whose atoms are at rest. A band edge's shift is positive upward in energy. The edges' wave vectors are the ground state's, and a real or warm crystal may order its valleys otherwise. Excitons, spin–orbit coupling and the phonons' anharmonicity are left out.", "The vibrations are calculated without rVV10, in the cell that was relaxed with it.", "In our tests on layered HfS₂ and MoSe₂, the gap's fall from 0 to 300 K at a fixed lattice was a fifth and a half of the measured one (PMC9502516 and PMC8978178), and the expansion made both misses larger.", "Fröhlich's binding, αħω, is what the field of the polar phonons alone would give a carrier at its band edge, and is only for comparison. Its mass is the square of the mean of √m over directions and over the edge's bands, a polar phonon's energy from the edge.", "A band edge's k is in the reciprocal vectors of the cell that is given.", "The remaining notes are on the crystal's structure and ground state.", "A real form can lie above another if it is made at high pressure or temperature. DFT can also misrank two forms, as r²SCAN puts rutile above anatase, and hcp Co above bcc.", "The gap in r²SCAN+rVV10 is typically 20 to 30% too narrow, by our tests."], "caution": "Some of these results are doubtful; see the notes after them.", "values": {"slope_at_300_K_meV_per_K": null, "zero_point_shift_meV": null, "shift_at_300_K_meV": null}, "structure": {"origin_choice": 2, "cell": {"a": 3.476, "c": 11.006}, "sites": [["Ge", "2a", 0.75, 0.25, 0.75], ["S", "4d", 0.25, 0.25, 0.1221]], "relaxed_in": "r²SCAN+rVV10", "starting_structure": "a calculated one from the Materials Project"}, "ground_state": {"method": "r²SCAN+rVV10", "program": "our DFT code", "energy_above_hull_meV_per_atom": 26, "band_gap_eV": 1.51, "magnetic_order": "none"}, "notes_on_the_results": {"notes": ["No value is given.", "In r²SCAN a phonon branch is imaginary or nearly so between the wave vectors that were calculated.", "Either the crystal is close to a distortion or the interpolation fails, and harmonic averages can't be trusted.", "The run's numbers follow all the same, and may be far off.", "At a fixed lattice, zero-point motion moves the valence edge (at a point near k = (0.42, 0, 0.25)) by +75 meV and the conduction edge (at Γ) by −76, and so the gap by −152.", "At 300 K these are +145, −146 and −292 meV.", "For comparison, the long-range field of polar phonons alone would bind a hole by 50 meV (α = 1.4, with ⟨√m⟩² = 1.9 electron masses), and an electron by 20 meV (α = 0.55, with ⟨√m⟩² = 0.25 electron masses).", "That is Fröhlich's αħω, with ε∞ = 5.6, ε₀ = 8.5 and a mean polar phonon of 36 meV.", "The phonons' mean energy is 30 meV.", "The atoms' root mean square displacements along one axis at 0 and 300 K are, in pm: S 5.4 and 13.0; Ge 4.3 and 12.2.", "The thermal expansion is left out, since in the learned potential PET-OMAD, which relaxes the structure in place of DFT, some modes change so steeply with strain that the approximation fails by 300 K, as it does near a soft mode or in a very anharmonic crystal.", "Taken at face value it gives a mean linear coefficient of 18.3 × 10⁻⁶/K.", "Without the expansion there are no totals.", "At a fixed lattice, the gap changes by −0.699 meV/K near 300 K.", "None of these shifts is settled.", "Halving that mesh moves the shifts at 0 and 300 K by 12 and 5 meV, and the slope by 0.09 meV/K.", "Some phonons come out imaginary or next to zero from the interpolation, and the imaginary ones are left out.", "A second run, in a wider supercell, could outlast the 20 hours that a run is given here.", "In VASP's runs for the vibrations, the gap between the wave vectors of the ground state's edges is 1.56 eV before any shift.", "The modes that slide and bend the layers are therefore rough, and so is the slope, which they feed.", "The remaining notes are on the crystal's structure and ground state.", "The crystal lies 26 meV per atom above another structure of this formula, a measured one (COD 1528803) in space group I-42d, whose strongest bonds, judged by their lengths, form a three-dimensional network."]}, "run_times": {"this_property": ["Our DFT code, r²SCAN single point (6 atoms, 128 k-points): 5 s on 4 vCPUs (AMD EPYC).", "Our DFT code, r²SCAN DFPT permittivity and Born charges with their ground state (6 atoms, 128 k-points, 432-point k-mesh for the density and further k-points of its own for the field's response): 62 s on 4 vCPUs (AMD EPYC).", "The learned potential PET-OMAD, relaxation, and quasi-harmonic phonons in supercells (6-atom unit cell): 1.9 min on 4 vCPUs (AMD EPYC)."]}}